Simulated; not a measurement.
{"formula": "BaCaZr2O6", "space_group": "Cmmm", "property": "elastic stiffness", "method": {"name": "r²SCAN, from the stresses under strains of about 1% with the atoms relaxed, at 0 K", "program": "dft", "known_error": "In our tests of r²SCAN on semiconductors and insulators without moments, the bulk modulus was typically 6% from the measured one (167 crystals), and the shear modulus 4%, mostly too high (57)."}, "notes": ["The constants are the independent ones, in Voigt's notation, with x along a and y in the plane of a and b.", "The first three moduli are a polycrystal's, as Hill's means of Reuss's and Voigt's bounds, and they give the sound speeds and the Debye temperature. The hydrostatic bulk modulus is a single crystal's, in the limit of zero pressure. The minimum conductivity is Cahill's estimate of what vibrations alone would carry in the same solid fully disordered, at high temperature, and isn't the crystal's.", "An elastically stable crystal can still have unstable vibrations.", "The remaining notes are on the crystal's structure and ground state.", "The gap in r²SCAN is typically 20 to 30% too narrow, by our tests."], "caution": "The crystal's structure or ground state is in some doubt; see the notes after the results.", "structure": {"cell": {"a": 8.157, "b": 8.289, "c": 4.185}, "sites": [["Ba", "2a", 0, 0, 0], ["Ca", "2b", 0.5, 0, 0], ["Zr", "4f", 0.25, 0.25, 0.5], ["O", "4e", 0.25, 0.25, 0], ["O", "4h", 0.3061, 0, 0.5], ["O", "4j", 0, 0.2041, 0.5]], "relaxed_in": "r²SCAN", "starting_structure": "a calculated one from the Materials Project"}, "values": {"bulk_modulus_GPa": 157, "shear_modulus_GPa": 93.2, "young_modulus_GPa": 233, "poisson_ratio": 0.25, "elastically_stable": true, "elastic_constants_GPa": {"C11": 294, "C12": 63.1, "C13": 94.3, "C22": 272, "C23": 101, "C33": 347, "C44": 93.9, "C55": 78.0, "C66": 81.1}, "density_g_per_cm3": 5.35, "hydrostatic_bulk_modulus_GPa": 155, "bulk_modulus_bounds_GPa": [155, 159], "shear_modulus_bounds_GPa": [92.0, 94.3], "universal_anisotropy_index": 0.15, "bulk_over_shear_modulus": 1.69, "young_moduli_along_x_y_z_GPa": [263, 238, 292], "linear_compressibilities_along_x_y_z_per_TPa": [2.37, 2.57, 1.49], "longitudinal_sound_speed_km_per_s": 7.25, "transverse_sound_speed_km_per_s": 4.17, "mean_sound_speed_km_per_s": 4.63, "debye_temperature_K": 570, "minimum_lattice_thermal_conductivity_W_per_m_K": 1.5}, "ground_state": {"method": "r²SCAN", "program": "dft", "energy_above_hull_meV_per_atom": 80, "magnetic_order": "none"}, "notes_on_the_results": {"notes": ["The remaining notes are on the crystal's structure and ground state.", "Another structure of this formula, one from the Materials Project in space group Imm2, lies 35 meV per atom below the crystal."]}, "run_times": {"this_property": ["r²SCAN relaxation in a fixed cell for the elastic constants, 6 runs (10 atoms, 128 k-points): from 5 s (3 steps) to 18 s (4 steps) on 16 vCPUs, summing to 60 s.", "r²SCAN relaxation in a fixed cell for the elastic constants (10 atoms, 128 k-points, 1 step): 12 s on 4 vCPUs (Intel Xeon).", "Together these used 17 vCPU-minutes."]}}